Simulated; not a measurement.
{"formula": "LiGdS2", "space_group": "R-3m", "property": "orbital make-up of the electronic states", "method": {"name": "r²SCAN, with Löwdin's projections of the states", "program": "our DFT code", "known_error": "In our tests on 61 crystals, our DFT code and VASP agreed within 0.05 eV on a centre and 1 point on a share nine times in ten, but another choice of orbitals often changes a share by 10 to 60% of itself, and typically moves a centre by 0.1 eV, or by 0.3 for an early metal's d and 0.7 for a metal's p."}, "notes": ["Our DFT code projects the states on free atoms' orbitals, made orthogonal by Löwdin's method, and our own script averages over energy, so counts and shares are approximate.", "A shell's centre is the mean energy of the middle 80% of its filled states, over all its element's atoms, and its marks are the means around their 10% and 90% points. Its count includes its share of the bonds, so a formally empty shell has one too.", "r²SCAN puts Gd's filled 4f states about 3 eV too high, and its empty ones too low.", "Energies are from the valence-band top, and states are counted down to −12 eV, or −17 for Gd 5d and S 3p. A shell may have gaps between its marks, so its centre is a mean and needn't be a level. Weight in a distant band can pull a mark far out, and the centre too.", "The shares of the highest filled and the lowest empty state are means over any states that are degenerate with them. Those within 0.3 eV can differ, since a flatter band nearby can outweigh that state.", "The rest of the states lies in shells that aren't named, such as most elements' outer s, or in no orbital, as between the atoms. Most metals' empty p shells aren't projected on, so their neighbours' counts and shares take in part of that weight.", "The d shell of Gd is wide enough to take in part of the neighbours' states, so its weight in the filled states can be too high.", "These states are calculated without spin–orbit coupling, which would split Gd 4f.", "The remaining notes are on the crystal's structure and ground state.", "The gap in r²SCAN is typically 20 to 30% too narrow, by our tests.", "r²SCAN can choose the wrong magnetic order, or give one to a crystal that really has none."], "values": {"filled_shells": {"Gd 5d": {"electrons_per_atom": 1.8, "centre_eV": null, "lower_mark_eV": null, "upper_mark_eV": -1.1}, "Gd 4f": {"electrons_per_atom": 7.1, "centre_eV": -3.89, "lower_mark_eV": -3.9, "upper_mark_eV": -3.8}, "S 3p": {"electrons_per_atom": 4.9, "centre_eV": -1.7, "lower_mark_eV": -3.0, "upper_mark_eV": -0.6}}, "shares_within_0.3_eV_of_the_valence_band_top_percent": {"S 3p": 92, "Gd 4f": 4, "Gd 5d": 2, "the rest": 2}, "shares_within_0.3_eV_of_the_conduction_band_bottom_percent": {"Gd 5d": 76, "S 3p": 10, "Gd 4f": 6, "the rest": 9}, "shares_of_the_highest_filled_state_percent": {"S 3p": 92, "Gd 4f": 6, "the rest": 2}, "shares_of_the_lowest_empty_state_percent": {"Gd 5d": 83, "S 3p": 9, "the rest": 9}}, "structure": {"cell": {"a": 3.955, "c": 18.542}, "sites": [["Li", "3a", 0, 0, 0], ["Gd", "3b", 0, 0, 0.5], ["S", "6c", 0, 0, 0.2504]], "relaxed_in": "r²SCAN", "starting_structure": "a calculated one from the Materials Project"}, "ground_state": {"method": "r²SCAN", "program": "our DFT code", "energy_above_hull_meV_per_atom": 0, "magnetic_order": "antiferromagnetic"}, "notes_on_the_results": {"notes": ["Part of Gd 5d lies far down, among the s bands, which pull its lower mark down to −11.4 eV, and can pull its centre too, which comes out at −3.15 eV, so neither is given as a value."]}, "run_times": {"this_property": ["Our DFT code, r²SCAN single point with density of states (8 atoms, 112 k-points, 1,134-point k-mesh for the density of states, spin-polarised): 12 s on 16 vCPUs (AMD EPYC)."]}}